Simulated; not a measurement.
{"formula": "MoCrB2", "space_group": "I-4m2", "property": "altermagnetism and spin splitting", "method": {"name": "r²SCAN", "program": "dft", "known_error": "Its classing of a given order agreed with a second analysis for all 137 antiferromagnets in our tests, so it is as sure as the calculated order and structure."}, "notes": ["In the calculated order, spins are opposed in half of the Cr–Cr pairs at 2.73 Å and in all at 3.05 Å. The real crystal's pattern can be another.", "The remaining notes are on the crystal's structure and ground state.", "r²SCAN puts the magnetic metals Cr, Fe and Co too low in energy beside many of their compounds, so one that has been made can seem unstable, most of all where that element is among its competing phases.", "r²SCAN can give a metal moments that are too large, or that the real one lacks, and can choose the wrong order."], "structure": {"cell": {"a": 3.046, "c": 16.294}, "sites": [["Mo", "4e", 0, 0, 0.1955], ["Cr", "4f", 0, 0.5, 0.0516], ["B", "4e", 0, 0, 0.3515], ["B", "4f", 0, 0.5, 0.5861]], "relaxed_in": "r²SCAN", "starting_structure": "a calculated one from the Open Quantum Materials Database"}, "values": {"is_altermagnet": false, "largest_spin_moment_within_a_sphere_μB": 1.35}, "ground_state": {"method": "r²SCAN", "program": "dft", "energy_above_hull_meV_per_atom": 16, "magnetic_order": "antiferromagnetic"}, "notes_on_the_results": {"notes": ["It isn't an altermagnet, since a translation takes one spin's atoms to the other's, which makes the two spins' bands the same at every k-point. None of the orders that were searched is one."]}}